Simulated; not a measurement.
{"series": "Ta in place of Al at the grain boundaries of CuAl2 (θ phase)", "what_changes": "the boundary", "about": "These values are gathered from the members' own records, and the series may have further members that aren't given here. A pair of members is compared in the methods that have both. The methods disagree on it if two put it in opposite orders, each by more than any stated margin, and it's otherwise too close to tell if one is within that margin. Signs are counted likewise. A percentage is null where the mean size is within the margin. Agreement between methods doesn't show that they're right.", "quantities": [{"quantity": "segregation energy, in eV: the guest's lowest form at the boundary less its lowest in the bulk, so negative where it's bound", "methods_and_checks": ["r²SCAN relaxations, from a learned potential's search, with the other methods as single points on those structures, scaled to their own lattices. They're at 0 K, with one guest in a small periodic cell. A guest is kept to its named sort of site, in the bulk too, though it may prefer another. In our tests on 6 cases in conducting compounds, twice the area moved the lowest segregation energy by 0.03 eV on average (3% of the mean size, and at most 0.05 eV), and the change in the work of separation by 0.02 eV on average (2% of the mean size, and at most 0.03 eV). Harder searches on other potentials found a form over 0.05 eV lower, in the bulk or at the boundary, in 1 of 20 random cases, and on the faces in 1 of 20. The wider cells were of NiAl, RuAl and TiN, the searches were in those, ZrN and TaN, and neither had a silicide or an antisite. Too few measurements could be compared to pass or fail our segregation energies in conducting compounds. Against the only one, a loosely measured free energy in NiAl, r²SCAN bound the guest too strongly, by 438% of the measured size."], "members": [{"member": "(101)[010] symmetric tilt boundary", "r²SCAN": -0.14, "PBEsol": -0.09, "RPBE": -0.13}, {"member": "(112)[1-10] symmetric tilt boundary", "r²SCAN": -0.5, "PBEsol": -0.51, "RPBE": -0.46}, {"member": "Σ5 (310)[001] symmetric tilt boundary", "r²SCAN": -0.4, "PBEsol": -0.34, "RPBE": -0.3}, {"member": "(211) twin boundary", "r²SCAN": -0.65, "PBEsol": -0.63, "RPBE": -0.6}], "agreement": {"margin": 0.05, "all methods": {"on_each_member's_sign": {"agree": 4, "disagree": 0}, "on_each_pair's_order": {"agree": 6, "disagree": 0}}, "PBEsol against r²SCAN": {"on_each_member's_sign": {"agree": 4, "disagree": 0}, "on_each_pair's_order": {"agree": 6, "disagree": 0}, "mean_difference": 0.03, "mean_absolute_difference_as_percent_of_the_mean_size": 8.3, "mean_absolute_difference_in_changes_between_members_as_percent_of_their_mean_size": 14.7}, "RPBE against r²SCAN": {"on_each_member's_sign": {"agree": 4, "disagree": 0}, "on_each_pair's_order": {"agree": 6, "disagree": 0}, "mean_difference": 0.05, "mean_absolute_difference_as_percent_of_the_mean_size": 11.8, "mean_absolute_difference_in_changes_between_members_as_percent_of_their_mean_size": 17.2}}}, {"quantity": "change in the ideal work of separation, in eV for each guest, when the boundary is parted into two free faces, with the guest in its lowest form on or just under either face", "methods_and_checks": ["r²SCAN relaxations, from a learned potential's search, with the other methods as single points on those structures, scaled to their own lattices. They're at 0 K, with one guest in a small periodic cell. A guest is kept to its named sort of site, in the bulk too, though it may prefer another. In our tests on 6 cases in conducting compounds, twice the area moved the lowest segregation energy by 0.03 eV on average (3% of the mean size, and at most 0.05 eV), and the change in the work of separation by 0.02 eV on average (2% of the mean size, and at most 0.03 eV). Harder searches on other potentials found a form over 0.05 eV lower, in the bulk or at the boundary, in 1 of 20 random cases, and on the faces in 1 of 20. The wider cells were of NiAl, RuAl and TiN, the searches were in those, ZrN and TaN, and neither had a silicide or an antisite. Too few measurements could be compared to pass or fail our changes to cohesion in conducting compounds. r²SCAN had the right sign for 0 of 2 guests that mechanical tests find to strengthen NiAl's boundaries, or for 2 of 2 with the guest left where the cut finds it. No other compound was checked."], "members": [{"member": "(101)[010] symmetric tilt boundary", "r²SCAN": 0.31, "PBEsol": 0.23, "RPBE": 0.27}, {"member": "(112)[1-10] symmetric tilt boundary", "note": "So its faces are metastable, and the value of a guest that disturbs them is unsure by up to about 0.7 eV.", "r²SCAN": 0.29, "PBEsol": 0.23, "RPBE": 0.25}, {"member": "Σ5 (310)[001] symmetric tilt boundary", "r²SCAN": 0.23, "PBEsol": 0.29, "RPBE": 0.29}, {"member": "(211) twin boundary", "r²SCAN": 0.62, "PBEsol": 0.6, "RPBE": 0.56}], "agreement": {"margin": 0.05, "all methods": {"on_each_member's_sign": {"agree": 4, "disagree": 0}, "on_each_pair's_order": {"agree": 3, "disagree": 2, "too_close_to_tell": 1}}, "PBEsol against r²SCAN": {"on_each_member's_sign": {"agree": 4, "disagree": 0}, "on_each_pair's_order": {"agree": 3, "disagree": 2, "too_close_to_tell": 1}, "mean_difference": -0.025, "mean_absolute_difference_as_percent_of_the_mean_size": 15.2, "mean_absolute_difference_in_changes_between_members_as_percent_of_their_mean_size": 38.7}, "RPBE against r²SCAN": {"on_each_member's_sign": {"agree": 4, "disagree": 0}, "on_each_pair's_order": {"agree": 3, "disagree": 0, "too_close_to_tell": 3}, "mean_difference": -0.02, "mean_absolute_difference_as_percent_of_the_mean_size": 13.8, "mean_absolute_difference_in_changes_between_members_as_percent_of_their_mean_size": 30.3}}}]}